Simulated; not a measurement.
{"formula": "MgCoO3", "space_group": "P-1", "property": "effective masses", "method": {"name": "r²SCAN+U without spin–orbit coupling or phonons, as the bare bands' conductivity masses, averaged over each edge's carriers at 300 K", "program": "The DFT code and BoltzTraP2 26.3.1"}, "notes": ["A carrier's mass is the harmonic mean over directions.", "The distance to the next band is the least at one k-point, among the states within 0.1 eV of the edge.", "The moments are held in their order, which a real crystal may have lost at 300 K. Another order, even of nearly the same energy, can halve or double a heavy mass.", "These masses can depend strongly on the U, and with the same U two codes differed by a quarter in one of our tests. Real carriers in such a crystal may hop as small polarons, which are left out.", "Coordinates of k are in the reciprocal axes of the conventional cell.", "The remaining notes are on the crystal's structure and ground state.", "In our tests on oxides, the gap in r²SCAN with a U missed measured ones by 0.5 eV on average, and was about as often too wide as too narrow.", "r²SCAN+U can choose the wrong magnetic order, or give one to a crystal that really has none.", "With a U, an order of the d orbitals can distort a crystal far more than it really does."], "caution": "Some of these results are doubtful; see the notes after them.", "structure": {"cell": {"a": 4.863, "b": 4.878, "c": 5.303, "alpha": 116.74, "beta": 90.5, "gamma": 119.2}, "sites": [["Mg", "2i", 0.1429, 0.2796, 0.4202], ["Co", "2i", 0.3346, 0.6831, 0.0197], ["O", "2i", 0.0643, 0.7782, 0.2311], ["O", "2i", 0.2821, 0.824, 0.7667], ["O", "2i", 0.4546, 0.513, 0.2303]], "relaxed_in": "r²SCAN+U (U = 2.3 eV on Co)", "starting_structure": "a calculated one from the Materials Project"}, "values": {"electron_mass_mₑ": 8.2, "electron_masses_by_direction_mₑ": {"at 15° from a": 3.8, "at 17° from [110]": 17, "at 9° from the normal to the ab plane": 20}, "electron_density_of_states_mass_mₑ": 12, "effective_density_of_conduction_states_at_300_K_per_cm3": 1e+21, "conduction_bottom_at": "near k = (0.43, −0.56, 0.25)", "distance_to_the_next_conduction_band_of_its_spin_eV": 0.3, "hole_mass_mₑ": 3.2, "hole_masses_by_direction_mₑ": {"at 15° from the normal to the bc plane": 1.9, "at 20° from the normal to the ac plane": 3.7, "at 5° from c": 8.3}, "hole_density_of_states_mass_mₑ": 5.1, "effective_density_of_valence_states_at_300_K_per_cm3": 2.9e+20, "valence_top_at": "near k = (0.52, −0.54, 0.13)", "distance_to_the_next_valence_band_of_its_spin_eV": 0.26}, "ground_state": {"method": "r²SCAN+U", "program": "dft", "energy_above_hull_meV_per_atom": 97, "magnetic_order": "antiferromagnetic"}, "notes_on_the_results": {"notes": ["The gap of these bands, 1.58 eV, is well under HSE06's, 2.81, but HSE06 can overstate the gaps of such compounds, so either may be the nearer.", "The remaining notes are on the crystal's structure and ground state.", "The crystal's relaxation began in space group R-3 with 10 atoms in the primitive cell, and didn't keep that symmetry.", "Learned potentials relaxed some other structures of this formula and put them higher, and DFT didn't calculate them, so one may still be lower."], "on_the_method": {"known_error": "We have no test on magnets or on bands as narrow as its electrons' and holes', whose masses depend strongly on the functional and the U, and whose real carriers often hop as small polarons."}}, "run_times": {"this_property": ["r²SCAN+U single point with band energies, 6 runs (10 atoms, 448 k-points, spin-polarised): from 19 s (bands at 118 k-points) to 67 s (bands at 320 k-points) on 16 vCPUs, summing to 3.6 min.", "BoltzTraP2, band interpolation and Boltzmann transport (10 atoms, 8 bands, 697 irreducible k-points): 25 s on 4 vCPUs (Intel Xeon).", "Together these used 60 vCPU-minutes."]}}